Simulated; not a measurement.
{"formula": "SrNi10P6", "space_group": "Pnma", "property": "Bader charges", "method": {"name": "r²SCAN, with Bader's analysis of the density", "program": "our DFT code", "known_error": "In our tests on over 100 crystals, our DFT code's and VASP's mean charges of an element differed by 0.01 e in the median, and by about 0.3 e at most, in perchlorates, where our DFT code's match a calculation with all the electrons."}, "notes": ["Sites are numbered by element in the order of the structure's list, and are given only where an element's atoms differ by 0.05 e or more.", "A Bader charge is not an oxidation state: in a salt it's usually smaller, and in an alloy it also counts how the atoms share the space.", "Our own script averages the atoms' charges, and gives any maximum of the density on a bond between two like atoms of a non-metal or metalloid to those atoms.", "Electrons between the atoms, as in an electride, count as an atom's unless the density has a maximum there."], "structure": {"cell": {"a": 15.918, "b": 6.401, "c": 8.663}, "sites": [["Sr", "4c", 0.2491, 0.25, 0.0185], ["Ni", "4c", 0.0524, 0.25, 0.2248], ["Ni", "4c", 0.2052, 0.25, 0.3951], ["Ni", "4c", 0.2924, 0.25, 0.6342], ["Ni", "4c", 0.4615, 0.25, 0.808], ["Ni", "8d", 0.0753, 0.5513, 0.0478], ["Ni", "8d", 0.0769, 0.05, 0.4869], ["Ni", "8d", 0.0841, 0.5007, 0.7671], ["P", "4c", 0.0426, 0.25, 0.9425], ["P", "4c", 0.1568, 0.25, 0.6457], ["P", "4c", 0.3408, 0.25, 0.3876], ["P", "4c", 0.4592, 0.25, 0.082], ["P", "8d", 0.1447, 0.5081, 0.2683]], "relaxed_in": "r²SCAN", "starting_structure": "a measured one from the Crystallography Open Database"}, "values": {"mean_charges_e": {"Sr": 1.49, "Ni": 0.13, "P": -0.46}, "charges_of_unlike_sites_e": {"Ni1": 0.18, "Ni2": 0.05, "Ni3": 0.03, "Ni4": 0.24, "Ni5": 0.12, "Ni6": 0.11, "Ni7": 0.14, "P1": -0.46, "P2": -0.41, "P3": -0.45, "P4": -0.46, "P5": -0.49}, "mean_basin_volumes_Å3": {"Sr": 18.1, "Ni": 10.9, "P": 15.6}}, "ground_state": {"method": "r²SCAN", "program": "our DFT code", "energy_above_hull_meV_per_atom": 3, "magnetic_order": "none"}, "run_times": {"this_property": ["Our DFT code, r²SCAN single point with Bader charges (68 atoms, 96 k-points): 5.4 min on 16 vCPUs (AMD EPYC)."]}}